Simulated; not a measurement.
{"formula": "HoNiBi", "space_group": "F-43m", "property": "refractive index and optical absorption", "method": {"name": "r²SCAN by independent particles, moved to HSE06's gap, without excitons, local fields, phonons or spin–orbit coupling", "program": "our DFT code"}, "notes": ["The remaining notes are on the crystal's structure and ground state.", "Ho is calculated as trivalent, with its 4f electrons held in the core, so their moment and levels are left out. Its PAW file is pslibrary's, regenerated with an added f projector that was set by agreement with VASP.", "The ground state's band edges weren't searched for again with spin–orbit coupling, so its gap with that may be too wide. The ground state's two gaps alone don't show whether spin–orbit coupling has inverted the bands.", "Without spin–orbit coupling, the gap in r²SCAN of a compound of Pb, Bi or Po can be far wider than the real one, as it is in PbTe and Bi₂Te₃.", "The ground state's values with spin–orbit coupling are our DFT code's without it, plus the changes that VASP finds in r²SCAN, since our DFT code can't add it with our PAW files that hold 4f electrons in the core."], "caution": "Some of these results are doubtful; see the notes after them.", "values": {"refractive_index_at_long_wavelengths": 4.23, "electronic_permittivity": 17.9, "refractive_index_at_589_nm": 4.85, "abbe_number": null, "onset_of_direct_absorption_at_1_per_μm_eV": 1.11, "onset_above_band_gap_eV": 0.82, "onset_of_direct_absorption_at_10_per_μm_eV": 1.39, "direct_absorption_at_589_nm_per_μm": 50, "efficiency_of_an_ideal_solar_cell_0.5_μm_thick_by_direct_absorption_percent": 2.7}, "structure": {"cell": {"a": 6.407}, "sites": [["Ho", "4a", 0, 0, 0], ["Ni", "4c", 0.25, 0.25, 0.25], ["Bi", "4b", 0.5, 0.5, 0.5]], "relaxed_in": "r²SCAN", "starting_structure": "a calculated one from the Materials Project"}, "ground_state": {"method": "r²SCAN", "program": "our DFT code", "energy_above_hull_meV_per_atom": 0, "magnetic_order_without_4f_moments": "none"}, "notes_on_the_results": {"notes": ["Every transition is moved up by 0.29 eV, which makes the least direct gap 1.11 eV, as in HSE06. The band gap in HSE06 is 0.29 eV, and without phonons nothing is absorbed between the two.", "The transition across r²SCAN's least direct gap, at Γ, is allowed: its Kane energy 2|p|²/m is 6.92 eV, as a mean over polarisations. That is summed over the 3 transitions within about 0.03 eV of the lowest.", "Up to 8 eV, the mean ε₂, smoothed, has peaks of 22 at 2.2 eV and 17 at 4.2 eV.", "Light of 589 nm lies above the direct gap, so the index there is the real part of a complex one, which we haven't tested and which can change fast with the wavelength. The index doesn't rise from 656 nm to 486, where it is 5.25 and 3.87, so it has no Abbe number.", "Sunlight (AM1.5G) offers 69.0 mA/cm² above the band gap of 0.29 eV, of which a film 500 nm thick on a mirror, with no reflection at its front, absorbs 43.8 by direct transitions. With only the radiative loss of a perfect absorber with that gap, a film's efficiency would be 2.7%. With so indirect a gap a real film also absorbs with a phonon's help, as silicon does, and could be far more efficient.", "With Bi, spin–orbit coupling could lower the edge by as much as 1.2 eV. The 4f electrons of Ho are held in the core, so every transition from or to them is missing, and the real crystal can absorb light below these onsets.", "Spin–orbit coupling, which is left out, may take much of so narrow a gap or invert it, which would make this spectrum's edge false.", "The onsets share the error of HSE06's gap. We have no test on a narrow gap among heavy atoms with 4f electrons in the core, and in our tests on 56 compounds of Tl, Pb or Bi, HSE06 without spin–orbit coupling missed the measured gap by 0.5 eV on average, and was usually too wide."], "on_the_method": {"known_error": "We have no test with 4f electrons held in the core, and in our tests on 54 other crystals with direct gaps over 1.2 eV, it missed the refractive index measured below the gap by 3% on average."}}, "run_times": {"this_property": ["Our DFT code, HSE06 single point (3 atoms, 6×6×6 k-mesh): 9 s on 16 vCPUs (AMD EPYC).", "Our DFT code, r²SCAN single point with independent-particle optics, 2 runs (3 atoms, 8×8×8 k-mesh): 8 s (1 k-point for the optics, 16 empty bands) and 18 s (24 empty bands) on 4 vCPUs (AMD EPYC).", "Together these used 4.1 vCPU-minutes."]}}